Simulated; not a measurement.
{"formula": "Mg2Pd4Sn3", "space_group": "C2/m", "property": "orbital make-up of the electronic states", "method": {"name": "r²SCAN, with Löwdin's projections of the states", "program": "our DFT code", "known_error": "In our tests on 61 crystals, our DFT code and VASP agreed within 0.05 eV on a centre and 1 point on a share nine times in ten, but another choice of orbitals often changes a share by 10 to 60% of itself, and typically moves a centre by 0.1 eV, or by 0.3 for an early metal's d and 0.7 for a metal's p."}, "notes": ["Our DFT code projects the states on free atoms' orbitals, made orthogonal by Löwdin's method, and our own script averages over energy, so counts and shares are approximate.", "A shell's centre is the mean energy of the middle 80% of its filled states, over all its element's atoms, and its marks are the means around their 10% and 90% points. Its count includes its share of the bonds, so a formally empty shell has one too.", "Energies are from the Fermi level, and states are counted down to −12 eV, or −17 for Sn 5s and Sn 5p. A shell may have gaps between its marks, so its centre is a mean and needn't be a level. Weight in a distant band can pull a mark far out, and the centre too.", "Densities of states are of both spins, and are converged to about 5%, except beside narrow peaks and in dips. Those at the Fermi level are averaged over about 0.1 eV, so beside a steep edge they take in its tail.", "The rest of the states lies in shells that aren't named, such as most elements' outer s, or in no orbital, as between the atoms. Most metals' empty p shells aren't projected on, so their neighbours' counts and shares take in part of that weight.", "These states are calculated without spin–orbit coupling, which would split Sn 5p."], "structure": {"cell": {"a": 7.924, "b": 4.556, "c": 9.528, "beta": 105.62}, "sites": [["Mg", "4i", 0.4008, 0, 0.1998], ["Pd", "4i", 0.1011, 0, 0.3023], ["Pd", "4i", 0.2957, 0, 0.8918], ["Sn", "2a", 0, 0, 0], ["Sn", "4i", 0.1988, 0, 0.5969]], "relaxed_in": "r²SCAN", "starting_structure": "a calculated one from the Alexandria database"}, "values": {"filled_shells": {"Pd 4d": {"electrons_per_atom": 9.5, "centre_eV": -3.55, "lower_mark_eV": -5.0, "upper_mark_eV": -2.1}, "Sn 5s": {"electrons_per_atom": 1.4, "centre_eV": -8.01, "lower_mark_eV": -9.9, "upper_mark_eV": -2.2}, "Sn 5p": {"electrons_per_atom": 3.0, "centre_eV": -3.58, "lower_mark_eV": -6.4, "upper_mark_eV": -0.6}}, "states_at_the_fermi_level_per_eV_per_atom": 0.34, "mean_states_per_eV_per_atom_in_ranges_from_the_fermi_level": {"−1.5 to 0 eV": 0.35, "−0.3 to 0 eV": 0.34, "0 to 0.3 eV": 0.32, "0 to 1.5 eV": 0.27}, "shares_at_the_fermi_level_percent": {"Sn 5p": 47, "Pd 4d": 27, "Sn 5s": 7, "the rest": 18}, "states_at_the_fermi_level_per_eV_per_atom_of_its_element": {"Pd 4d": 0.21, "Sn 5s": 0.073, "Sn 5p": 0.48}}, "ground_state": {"method": "r²SCAN", "program": "our DFT code", "energy_above_hull_meV_per_atom": 22, "magnetic_order": "none"}, "notes_on_the_results": {"notes": ["Within 1.5 eV of the Fermi level the density of states, per eV and atom and averaged over about 0.1 eV, is highest (0.45) at −0.60 eV. Within 1.5 eV of the Fermi level it is lowest (0.24) at −1.15 eV.", "The remaining notes are on the crystal's structure and ground state.", "The crystal's structure is within 0.1 Å of space group R-3m."]}, "run_times": {"this_property": ["Our DFT code, r²SCAN single point with density of states (9 atoms, 324 k-points, 2,023-point k-mesh for the density of states): 31 s on 16 vCPUs (AMD EPYC)."]}}